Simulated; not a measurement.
{"molecule": "YCl2(NHMe)", "what": "The cross section and rate for the ionisation of dichloro(methylamido)yttrium by electrons, with its polarisability, in the gas", "formula": "CH4Cl2NY", "ligands": {"NHMe": "methylamido"}, "about": "Each species is calculated as one molecule in vacuum, in its lowest form found. Molecules are chosen to fill series, and some have never been made.", "series": ["The ions of MCl2(NHMe), in the gas", "The ions of YCl2X, in the gas", "The ions of YCl₃₋ₙ(NHMe)ₙ, in the gas"], "method": {"structure": "The lowest form found of the neutral, a singlet, from starts that the learned potential OrbMol-v2 proposed. It was relaxed in ωB97X-D3(BJ), in PySCF.", "cross_section": "The binary-encounter-Bethe (BEB) model of Kim and Rudd (Phys. Rev. A 50, 3954), a formula with no fitted constant, on the binding and kinetic energies of Hartree–Fock orbitals from PySCF 2.15.1. Those are in def2-TZVP. The level with the largest share (100%) of the orbital that ωB97X-D3(BJ)'s ion lacks is moved to ωB97M-V's vertical ionisation energy, as is any that lies above that, and the others keep Hartree–Fock's energies, which are often too deep. The rates depend strongly on those levels, so they're rougher than the peak. It's the total over all the ions that a collision gives, but leaves out excitation followed by autoionisation. Orbitals of like energies are listed together. Atoms beyond Ne have that basis uncontracted, and SBKJC core potentials, after Huo and Kim (Chem. Phys. Lett. 319, 576). Ionisation from those cores is left out.", "on_G₀W₀'s_levels": "The same sum, on ωB97X-D3(BJ)'s orbitals in that basis, with their binding energies from PySCF's G₀W₀ (density-fitted, by analytic continuation), and with no level moved. Each estimates a band of the photoelectron spectrum, without spin–orbit coupling, though beyond about 20 eV a real band often breaks up into satellites. Levels that DFT puts deeper than 40 eV only keep DFT's energies, and are marked so. A level's make-up is Löwdin's, in the free atoms' orbitals.", "dipole_and_polarisability": "ωB97M-V without its VV10 term, in PySCF, with all electrons in x2c-TZVPPall and diffuse functions. The polarisability is the electronic part alone, from the dipole in small static fields."}, "checks_against_measurements": ["On 1 measured peak cross section of a transition metal's compound, BEB on Hartree–Fock's levels is off by 0.30 Å² (2.0%), but that is too few to judge. BEB on G₀W₀'s levels is off by 9.7%.", "The rates, and the cross sections away from the peak, aren't checked.", "On 23 measured first photoelectron bands of transition metals' compounds (mostly closed shells), G₀W₀ is off by a mean of 0.25 eV (2.6%) and at most 0.7 eV, which passes the limit of 5% that was set beforehand. Their deeper levels aren't checked.", "On 16 measured polarisabilities (of hydrides, halides, three metallocenes and OsO4), ωB97M-V is off by a mean of 0.31 Å³ (3.6%), which passes the limit of 6% that was set beforehand, as do its trends. It had no case like this one, so this counts as unchecked."], "vertical_ionisation_energy_eV": {"ωB97M-V": 9.07, "PBE0-D3(BJ)": 8.95, "r²SCAN-D4": 8.86, "B2GP-PLYP-D3(BJ)": 9.09, "CCSD(T)": 9.17}, "Hartree–Fock_orbitals_[binding_eV,kinetic_eV,electrons]": [[10.1, 37.7, 2, "moved to the ionisation energy"], [12.0, 24.6, 4], [12.2, 21.7, 4], [12.6, 25.0, 2], [13.0, 34.9, 2], [13.2, 24.8, 2], [15.2, 35.4, 2], [16.0, 26.6, 2], [17.4, 31.9, 2], [24.1, 39.0, 2], [28.1, 16.2, 4], [30.8, 46.9, 2], [36.6, 35.5, 6], [61.6, 24.3, 2], [306.2, 436.0, 2], [422.5, 601.9, 2]], "BEB_cross_section_Å²": {"10 eV": 0.139, "12 eV": 0.453, "15 eV": 2.5, "20 eV": 6.21, "30 eV": 10.9, "50 eV": 14.8, "70 eV": 15.5, "100 eV": 15.0, "200 eV": 11.8, "500 eV": 6.84, "1000 eV": 4.12}, "its_peak": {"eV": 72, "Å²": 15.5}, "BEB_rate_coefficient_for_Maxwellian_electrons_m³_per_s": {"kT = 2 eV": {"value": 4e-16, "with_the_methods'_highest_and_lowest_ionisation_energies": [3.8e-16, 4.3e-16]}, "kT = 3 eV": {"value": 3.3e-15, "with_the_methods'_highest_and_lowest_ionisation_energies": [3.2e-15, 3.4e-15]}, "kT = 5 eV": {"value": 2.2e-14, "with_the_methods'_highest_and_lowest_ionisation_energies": [2.2e-14, 2.2e-14]}, "kT = 10 eV": {"value": 1.1e-13, "with_the_methods'_highest_and_lowest_ionisation_energies": [1.1e-13, 1.1e-13]}}, "on_G₀W₀'s_levels": {"G₀W₀_levels_[binding_eV,kinetic_eV,electrons,make-up]": [[9.3, 38.6, 2, "72% N 2p"], [11.2, 28.1, 2, "76% Cl 3p"], [11.4, 23.0, 4, "94% Cl 3p"], [11.6, 21.8, 2, "88% Cl 3p"], [11.8, 25.1, 2, "88% Cl 3p"], [12.1, 35.0, 2, "33% N 2p, 23% Cl 3p"], [12.4, 24.0, 2, "85% Cl 3p"], [14.3, 35.6, 2, "39% C 2p, 32% N 2p"], [15.1, 27.1, 2, "54% C 2p, 29% H 1s"], [16.1, 32.8, 2, "36% N 2p, 34% C 2p"], [21.6, 40.1, 2, "35% H 1s, 28% C 2s"], [23.6, 16.0, 4, "89% Cl 3s"], [26.6, 47.8, 2, "43% N 2s, 20% C 2s"], [33.2, 35.5, 6, "96% Y 4p"], [54.6, 24.5, 2, "98% Y 4s", "DFT's"], [280.3, 435.5, 2, "99% C 1s", "DFT's"], [391.5, 601.4, 2, "100% N 1s", "DFT's"]], "BEB_cross_section_Å²": {"10 eV": 0.0936, "12 eV": 0.667, "15 eV": 3.24, "20 eV": 7.35, "30 eV": 12.6, "50 eV": 16.6, "70 eV": 17.3, "100 eV": 16.6, "200 eV": 12.9, "500 eV": 7.44, "1000 eV": 4.47}, "its_peak": {"eV": 70, "Å²": 17.3}, "BEB_rate_coefficient_for_Maxwellian_electrons_m³_per_s": {"kT = 2 eV": 4.9e-16, "kT = 3 eV": 4.1e-15, "kT = 5 eV": 2.6e-14, "kT = 10 eV": 1.3e-13}, "agreement": "Its first level, at 9.32 eV, is 3% above ωB97M-V's vertical ionisation energy. Its peak is 11% above that on Hartree–Fock's levels, and its rate at kT = 3 eV is 23% above theirs."}, "in_ωB97M-V": {"dipole_moment_D": 2.84, "mean_polarisability_Å³": 13.2}, "atoms_in_ωB97X-D3(BJ)_Å": "Y 0.000 0.000 0.000; Cl -1.964 -1.448 0.337; Cl 0.432 2.229 0.969; C 2.709 -0.058 -1.655; N 1.479 -0.755 -1.281; H 2.744 0.923 -1.167; H 2.776 0.117 -2.735; H 3.608 -0.603 -1.345; H 1.436 -1.660 -1.734", "run_times": ["ωB97X-D3(BJ) relaxations of a neutral species, with its vibrations, and its single points in four functionals and with spin–orbit coupling, and its ions at that structure, its Hartree–Fock orbitals and its dipole in small fields, in PySCF (9 atoms): 364 s on 8 vCPUs (AMD EPYC).", "ωB97X-D3(BJ) single points of a neutral and its cation, with the neutral's Hartree–Fock orbitals and G0W0 levels, in PySCF (9 atoms): 72 s on 4 vCPUs (Intel Xeon)."]}